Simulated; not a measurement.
{"formula": "C13H16N2O4", "space_group": "P2_1", "property": "relaxed structure and formation energy", "method": {"name": "r²SCAN+rVV10", "program": "dft", "known_error": "On molecular and organic crystals with hydrogen in our tests, none with a Hubbard U, it put 14 formation energies 0.1 eV per atom below their measured enthalpies, and made volumes 5% too small, on average. Its competing phases and elements may have used any of our builds. Put on one zero, their energies agreed within 0.13 meV per atom in nine of ten, but about one magnetic run in fifty ended in another state."}, "notes": ["The hull is built from a list of measured and predicted phases of these elements, in the same method. Most of those were relaxed by a learned potential and then loosely by DFT, which in a few left the potential's cell as it was.", "The formation energy leaves out zero-point energy, which matters with so much hydrogen.", "The cohesive energy is relative to free atoms, and not to free molecules.", "An organic compound can lie far above the hull and still keep, since its bonds change only over high barriers.", "The groups are judged by their atoms' distances, and leave out bonds to metals.", "A label such as C1 counts that element's sites, in the structure's order.", "The formation energy is relative to graphite, H₂ molecules, O₂ molecules and N₂ molecules.", "Our list of phases has no other structure of this formula, so none was compared.", "In a crystal of molecules, the gap in r²SCAN+rVV10 was typically 35 to 45% narrower than by G₀W₀ in our tests."], "values": {"formation_energy_eV_per_atom": -0.26, "energy_above_hull_meV_per_atom": 211, "cohesive_energy_eV_per_atom": 4.79, "band_gap_eV": 3.22, "gap_is_direct": true, "least_direct_gap_eV": 3.22, "density_g_per_cm3": 1.52, "volume_Å3_per_atom": 8.24, "magnetic_order": "none", "covalent_groups_of_non_metals_per_formula_unit": {"C13H16N2O4": 1}, "dimensions_of_bonding": 0, "is_polar": true, "nearest_neighbours_Å": {"H–O": 0.98, "C–H": 1.08, "C–O": 1.24, "C–N": 1.33, "C–C": 1.34}, "neighbours": {"C1": "2 H at 1.09 and 1.10 Å (109° apart) and 2 C at 1.49 and 1.53 Å (C–C–C 102°)", "C2 and C7": "1 O at 1.24 Å, 1 N at 1.33 to 1.34 Å (O–C–N 123°) and 1 C at 1.51 to 1.53 Å", "C3, C4 and C8": "1 H at 1.10 Å, 1 N at 1.47 to 1.48 Å and 2 C at 1.51 to 1.53 Å", "C5": "3 C (1 at 1.34, 1 at 1.49 and 1 at 1.51 Å)", "C6": "1 H at 1.11 Å, 1 O at 1.42 Å and 2 C at 1.51 and 1.53 Å", "C9 and C12": "1 H at 1.08 to 1.09 Å and 2 C at 1.34 to 1.46 Å (C–C–C 119 to 121°)", "C10": "2 H at 1.10 Å (108° apart), 1 O at 1.41 Å and 1 C at 1.52 Å (O–C–C 110°)", "C11": "1 H at 1.08 Å and 2 C at 1.34 and 1.51 Å (C–C–C 122°)", "C13": "3 H at 1.09 Å and 1 N at 1.46 Å", "H1, H2, H3, H4, H6, H8, H9, H10, H11, H12, H13, H14, H15 and H16": "1 C at 1.08 to 1.11 Å", "H5 and H7": "1 O at 0.98 Å, facing 1 O at 1.69 to 1.72 Å (O–H···O 161 to 174°)", "O1 and O4": "1 C at 1.24 Å", "O2 and O3": "1 H at 0.98 Å and 1 C at 1.41 to 1.42 Å", "N1 and N2": "3 C at 1.33 to 1.48 Å"}, "lowest_mixture_of_other_formulas": [{"formula": "NH3·H2O", "space_group": "Pbca", "share_of_atoms": 0.4, "formation_energy_eV_per_atom": -0.675}, {"formula": "C", "share_of_atoms": 0.357}, {"formula": "H2O", "space_group": "R-3", "share_of_atoms": 0.171, "formation_energy_eV_per_atom": -1.067, "structure_is_from": "the Materials Project"}, {"formula": "CH4", "space_group": "I-43m", "share_of_atoms": 0.071, "formation_energy_eV_per_atom": -0.258, "structure_is_from": "the Materials Project"}], "energy_above_that_mixture_meV_per_atom": 211}, "structure": {"cell": {"a": 8.391, "b": 7.444, "c": 9.288, "beta": 96.23}, "sites": [["C", "2a", 0.0184, 0, 0.3272], ["C", "2a", 0.081, 0.9567, 0.7813], ["C", "2a", 0.1089, 0.6328, 0.738], ["C", "2a", 0.1568, 0.2555, 0.2322], ["C", "2a", 0.1625, 0.0551, 0.2582], ["C", "2a", 0.2327, 0.3085, 0.0958], ["C", "2a", 0.2381, 0.6726, 0.6413], ["C", "2a", 0.2588, 0.9669, 0.7603], ["C", "2a", 0.2827, 0.9552, 0.2188], ["C", "2a", 0.3041, 0.1574, 0.7224], ["C", "2a", 0.3866, 0.2059, 0.09], ["C", "2a", 0.4086, 0.0417, 0.1472], ["C", "2a", 0.4434, 0.8767, 0.5778], ["H", "2a", 0.0139, 0.3601, 0.6929], ["H", "2a", 0.039, 0.0232, 0.4443], ["H", "2a", 0.1479, 0.2704, 0.0012], ["H", "2a", 0.1692, 0.5804, 0.841], ["H", "2a", 0.1744, 0.5561, 0.121], ["H", "2a", 0.221, 0.3262, 0.325], ["H", "2a", 0.2429, 0.3322, 0.5717], ["H", "2a", 0.2622, 0.2453, 0.8051], ["H", "2a", 0.2877, 0.8119, 0.2404], ["H", "2a", 0.3254, 0.9366, 0.8662], ["H", "2a", 0.4145, 0.9787, 0.4954], ["H", "2a", 0.4352, 0.1682, 0.7305], ["H", "2a", 0.4767, 0.268, 0.0311], ["H", "2a", 0.4809, 0.7538, 0.5283], ["H", "2a", 0.4599, 0.4253, 0.3442], ["H", "2a", 0.5194, 0.9701, 0.137], ["O", "2a", 0.0065, 0.0921, 0.813], ["O", "2a", 0.2319, 0.2014, 0.5832], ["O", "2a", 0.2692, 0.4951, 0.0905], ["O", "2a", 0.2818, 0.5546, 0.56], ["N", "2a", 0.0158, 0.7935, 0.7681], ["N", "2a", 0.3034, 0.8368, 0.6525]], "relaxed_in": "r²SCAN+rVV10", "before_relaxation": {"source": "a measured one from the Crystallography Open Database", "space_group": "P2_1", "cell": {"a": 8.55, "b": 7.547, "c": 9.703, "beta": 95.34}, "sites": [["C", "2a", 0.0233, 0, 0.3221], ["C", "2a", 0.0847, 0.9476, 0.7761], ["C", "2a", 0.1045, 0.6268, 0.7369], ["C", "2a", 0.1527, 0.2559, 0.228], ["C", "2a", 0.1631, 0.0584, 0.2531], ["C", "2a", 0.2213, 0.3085, 0.0942], ["C", "2a", 0.2316, 0.6614, 0.642], ["C", "2a", 0.2585, 0.9523, 0.7529], ["C", "2a", 0.2804, 0.9642, 0.2106], ["C", "2a", 0.3067, 0.1391, 0.7165], ["C", "2a", 0.3743, 0.2116, 0.0852], ["C", "2a", 0.401, 0.0525, 0.1385], ["C", "2a", 0.4334, 0.8539, 0.5709], ["H", "2a", 0.0038, 0.3781, 0.7009], ["H", "2a", 0.0415, 0.0115, 0.4219], ["H", "2a", 0.1476, 0.2734, 0.0155], ["H", "2a", 0.1529, 0.5783, 0.8244], ["H", "2a", 0.1761, 0.5484, 0.1059], ["H", "2a", 0.211, 0.3172, 0.3057], ["H", "2a", 0.2409, 0.2914, 0.5741], ["H", "2a", 0.2738, 0.2221, 0.7845], ["H", "2a", 0.2858, 0.8428, 0.2266], ["H", "2a", 0.3179, 0.9203, 0.8406], ["H", "2a", 0.4065, 0.94, 0.4997], ["H", "2a", 0.4201, 0.1458, 0.7175], ["H", "2a", 0.4528, 0.2661, 0.0402], ["H", "2a", 0.4641, 0.7453, 0.5295], ["H", "2a", 0.481, 0.3978, 0.3674], ["H", "2a", 0.4966, 0.9966, 0.1302], ["O", "2a", 0.016, 0.0827, 0.8081], ["O", "2a", 0.2366, 0.1838, 0.5848], ["O", "2a", 0.2521, 0.492, 0.0842], ["O", "2a", 0.2732, 0.542, 0.5666], ["N", "2a", 0.0173, 0.7889, 0.7664], ["N", "2a", 0.2973, 0.8215, 0.6484]]}}, "measured": ["Measured at an unlisted temperature: a = 8.550 Å, b = 7.547 Å, c = 9.703 Å and β = 95.34° (Journal of the American Chemical Society, 2012; COD 4118783). The relaxed volume is 7.5% smaller. In the measured cell, the relaxed fractional coordinates put every atom but H within 0.17 Å of its measured place, and every H within 0.32 Å. A measured place of H is often rough, above all where it was found with X-rays, which hardly see H and put it too near the atom that it is bonded to."], "notes_on_the_results": {"notes": ["DFT reaches this structure both by itself and after a learned potential has taken the relaxation's first steps. No distortion of lower symmetry was looked for, except any that an order of spins or orbitals brings, so the crystal may be unstable against one.", "Its volume ends 7% smaller than in the measured structure from which it began. The calculation leaves out thermal and zero-point expansion.", "The strongest bonds, judged by their lengths, form separate C₁₃H₁₆O₄N₂ groups, and the shortest contact between those is H–O at 1.69 Å. Between atoms other than H it is O–O at 2.67 Å.", "No moments survive from a start with parallel spins.", "The band gap is direct, at the zone-boundary point k = (0.5, 0, −0.5). Here k is in the reciprocal axes of the conventional cell."]}, "run_times": {"relaxation_and_ground_state": ["The learned potential PET-MAD, first guess at the structure, which DFT may not use (70 atoms): 48 s on 4 vCPUs (AMD EPYC).", "r²SCAN+rVV10 single point, 2 runs (70 atoms, 3×3×3 k-mesh, spin-polarised): 23 to 45 s each on 16 vCPUs (Intel Xeon).", "r²SCAN+rVV10 relaxation, 4 runs (70 atoms): from 31 s (12 k-points, 7 steps) to 82 s (72 k-points, 2 steps) on 16 vCPUs, summing to 4.1 min.", "r²SCAN+rVV10 single point with band energies, 3 runs (70 atoms, 3×3×3 k-mesh): from 45 s (bands at 32 k-points) to 68 s (bands at 70 k-points) on 16 vCPUs (Intel Xeon), summing to 2.7 min.", "Together these used 2.2 vCPU-hours."]}}